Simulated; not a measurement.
{"formula": "Ba2SrO3", "space_group": "Fddd", "property": "orbital make-up of the electronic states", "method": {"name": "r²SCAN, with Löwdin's projections of the states", "program": "our DFT code", "known_error": "In our tests on 61 crystals, our DFT code and VASP agreed within 0.05 eV on a centre and 1 point on a share nine times in ten, but another choice of orbitals often changes a share by 10 to 60% of itself, and typically moves a centre by 0.1 eV, or by 0.3 for an early metal's d and 0.7 for a metal's p."}, "notes": ["Our DFT code projects the states on free atoms' orbitals, made orthogonal by Löwdin's method, and our own script averages over energy, so counts and shares are approximate.", "A shell's centre is the mean energy of the middle 80% of its filled states, over all its element's atoms, and its marks are the means around their 10% and 90% points. Its count includes its share of the bonds, so a formally empty shell has one too.", "What a shell has below the lowest energy that is counted, as in the 2s bands of N, O and F, is left out, so its count can be short.", "Energies are from the valence-band top, and states are counted down to −12 eV, or −17 for Ba 5p. A shell may have gaps between its marks, so its centre is a mean and needn't be a level. Weight in a distant band can pull a mark far out, and the centre too.", "The shares of the highest filled and the lowest empty state are means over any states that are degenerate with them. Those within 0.3 eV can differ, since a flatter band nearby can outweigh that state.", "The rest of the states lies in shells that aren't named, such as most elements' outer s, or in no orbital, as between the atoms. Most metals' empty p shells aren't projected on, so their neighbours' counts and shares take in part of that weight.", "The empty d shells of Ba and Sr are projected on for the shares, and not for the counts.", "The d shells of Ba and Sr are wide enough to take in part of the neighbours' states, so their weight in the filled states can be too high.", "These states are calculated without spin–orbit coupling, which would split Ba 5p.", "The remaining notes are on the crystal's structure and ground state.", "The gap in r²SCAN is typically 20 to 30% too narrow, by our tests."], "structure": {"origin_choice": 2, "cell": {"a": 7.67, "b": 10.831, "c": 22.971}, "sites": [["Ba", "16g", 0.125, 0.125, 0.0405], ["Ba", "16g", 0.125, 0.125, 0.3771], ["Sr", "16g", 0.125, 0.125, 0.5422], ["O", "16e", 0.3887, 0.125, 0.125], ["O", "32h", 0.1187, 0.3687, 0.7116]], "relaxed_in": "r²SCAN", "starting_structure": "a calculated one from the Alexandria database"}, "values": {"filled_shells": {"Ba 5p": {"electrons_per_atom": 5.9, "centre_eV": -10.91, "lower_mark_eV": -11.5, "upper_mark_eV": -10.4}, "O 2p": {"electrons_per_atom": 5.4, "centre_eV": -0.87, "lower_mark_eV": -1.5, "upper_mark_eV": -0.3}}, "shares_within_0.3_eV_of_the_valence_band_top_percent": {"O 2p": 87, "Ba 5d": 3, "Sr 4d": 2, "the rest": 8}, "shares_within_0.3_eV_of_the_conduction_band_bottom_percent": {"Ba 5d": 78, "Sr 4d": 19, "O 2p": 2, "the rest": 1}, "shares_of_the_highest_filled_state_percent": {"O 2p": 90, "Sr 4d": 1, "the rest": 9}, "shares_of_the_lowest_empty_state_percent": {"Ba 5d": 79, "Sr 4d": 20, "O 2p": 1}}, "ground_state": {"method": "r²SCAN", "program": "our DFT code", "energy_above_hull_meV_per_atom": 19, "magnetic_order": "none"}, "notes_on_the_results": {"notes": ["The highest energy at which Ba 5p holds most of the states is −10.42 eV, and the next band begins 8.40 eV above that."]}, "run_times": {"this_property": ["Our DFT code, r²SCAN single point with density of states, 2 runs (24 atoms, 4×4×4 k-mesh, 9×9×9 k-mesh for the density of states): 53 to 59 s each on 16 vCPUs (AMD EPYC).", "Of these, the runs added for the analysis of the shells (methods run: r²SCAN) used 14 vCPU-minutes.", "Of these, the runs added for the analysis of the band edges (methods run: r²SCAN) used 16 vCPU-minutes.", "A calculation may also rest on runs that weren't added for it."]}}